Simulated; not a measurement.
{"formula": "CaZn2Sn2", "space_group": "P2_1/m", "property": "electric field gradients and quadrupole couplings", "method": {"name": "r²SCAN", "program": "dft", "known_error": "In our tests on 74 crystals, 83 quadrupole couplings of various elements lay typically 10% from the measured ones, and within 25% four times in five, though small ones can be far off."}, "notes": ["The gradients are for atoms at rest. Vzz is the tensor's principal value of largest size. A coupling is the size of eQVzz/h, for the isotope's tabulated quadrupole moment Q (Stone, IAEA, INDC(NDS)-0833, 2021). A site's number counts its element's sites in the structure's order.", "Spin–orbit coupling is left out, which can move the gradients at and beside Sn. In our tests it moved some heavy elements' by next to nothing, and Bi's in Bi₂Se₃ by over half.", "The remaining notes are on the crystal's structure and ground state.", "r²SCAN puts grey tin, the reference for Sn, about 0.1 eV per atom too far below white tin, the metal (against the real difference in Mehl et al., arXiv:2010.07168). So a metal's formation energy can be about 0.1 eV too high for each Sn atom, as our fit to measured intermetallics also finds, with a wide scatter. That changes its energy above the hull only where elemental Sn is a competing phase."], "caution": "Some of these results are doubtful; see the notes after them.", "structure": {"cell": {"a": 4.643, "b": 4.444, "c": 11.259, "beta": 90.96}, "sites": [["Ca", "2e", 0.2125, 0.25, 0.2478], ["Zn", "2e", 0.2495, 0.25, 0.64], ["Zn", "2e", 0.8099, 0.25, 0.9973], ["Sn", "2e", 0.3099, 0.25, 0.8683], ["Sn", "2e", 0.7462, 0.25, 0.5043]], "relaxed_in": "r²SCAN", "starting_structure": "a guess, made by putting other elements into another crystal's structure, and relaxing or resizing it with learned potentials"}, "values": {"sites": {"Ca": {"Vzz_1e21_V_per_m2": 0.56, "asymmetry": 0.27, "isotope": "43Ca", "quadrupole_coupling_size_MHz": 0.551, "highest_NQR_line_MHz": 0.117}, "Zn1": {"Vzz_1e21_V_per_m2": -3.1, "asymmetry": 0.2, "Vzz_axis": "along c (towards a neighbouring Sn)", "isotope": "67Zn", "quadrupole_coupling_size_MHz": 9.13, "highest_NQR_line_MHz": 2.72}, "Zn2": {"Vzz_1e21_V_per_m2": -1.24, "asymmetry": 0.46, "Vzz_axis": "at 49° to its shortest bond (to Sn)", "isotope": "67Zn", "quadrupole_coupling_size_MHz": 3.65, "highest_NQR_line_MHz": 1.06}, "Sn1": {"Vzz_1e21_V_per_m2": -3.25, "asymmetry": 0.3}, "Sn2": {"Vzz_1e21_V_per_m2": -14.9, "asymmetry": 0.26}}}, "ground_state": {"method": "r²SCAN", "program": "dft", "energy_above_hull_meV_per_atom": 54, "magnetic_order": "none"}, "notes_on_the_results": {"notes": ["At Ca, Sn1 and Sn2, a coarser mesh of k-points may change the gradient by up to a quarter, or by 0.04 × 10²¹ V/m² where it is small."]}, "run_times": {"this_property": ["r²SCAN single point with electric field gradients, 2 runs (10 atoms): 23 s (784 k-points) and 43 s (1,690 k-points) on 16 vCPUs (AMD EPYC)."]}}